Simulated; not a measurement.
{"formula": "RbK2TbV2O8", "space_group": "P-3m1", "property": "electric field gradients and quadrupole couplings", "method": {"name": "r²SCAN", "program": "our DFT code", "known_error": "In our tests on 74 crystals, 83 quadrupole couplings of various elements lay typically 10% from the measured ones, and within 25% four times in five, though small ones can be far off."}, "notes": ["The gradients are for atoms at rest. Vzz is the tensor's principal value of largest size. A coupling is the size of eQVzz/h, for the isotope's tabulated quadrupole moment Q (Stone, IAEA, INDC(NDS)-0833, 2021). A site's number counts its element's sites in the structure's order.", "Any hyperfine field from the 4f moments of Tb is left out.", "The remaining notes are on the crystal's structure and ground state.", "Tb is calculated as trivalent, with its 4f electrons held in the core, so their moment and levels are left out. Its PAW file is pslibrary's, regenerated with an added f projector that was set by agreement with VASP.", "Tb's filled 4f level can really lie above the anions' bands, and narrow the gap greatly.", "The gap in r²SCAN is usually too narrow, unless a real 4f level lies inside it."], "structure": {"cell": {"a": 5.954, "c": 7.637}, "sites": [["Rb", "1a", 0, 0, 0], ["K", "2d", "1/3", "2/3", 0.3112], ["Tb", "1b", 0, 0, 0.5], ["V", "2d", "1/3", "2/3", 0.7561], ["O", "2d", "1/3", "2/3", 0.9719], ["O", "6i", 0.176, 0.824, 0.6759]], "relaxed_in": "r²SCAN", "starting_structure": "a measured one from the Crystallography Open Database"}, "values": {"sites": {"Rb": {"Vzz_1e21_V_per_m2": -3.25, "asymmetry": 0.0, "isotope": "87Rb", "quadrupole_coupling_size_MHz": 10.5, "highest_NQR_line_MHz": 5.24}, "K": {"Vzz_1e21_V_per_m2": -0.61, "asymmetry": 0.0, "isotope": "39K", "quadrupole_coupling_size_MHz": 0.891, "highest_NQR_line_MHz": 0.446}, "Tb": {"Vzz_1e21_V_per_m2": null}, "V": {"Vzz_1e21_V_per_m2": -2.66, "asymmetry": 0.0, "Vzz_axis": "along c (towards a neighbouring O)", "isotope": "51V", "quadrupole_coupling_size_MHz": 3.34, "highest_NQR_line_MHz": 0.716}, "O1": {"Vzz_1e21_V_per_m2": 0.34, "asymmetry": 0.0, "isotope": "17O", "quadrupole_coupling_size_MHz": 0.21, "highest_NQR_line_MHz": 0.063}, "O2": {"Vzz_1e21_V_per_m2": -1.91, "asymmetry": 0.75, "isotope": "17O", "quadrupole_coupling_size_MHz": 1.18, "highest_NQR_line_MHz": 0.325}}}, "ground_state": {"method": "r²SCAN", "program": "our DFT code", "energy_above_hull_meV_per_atom": 0, "magnetic_order_without_4f_moments": "none"}, "notes_on_the_results": {"notes": ["In 10²¹ V/m², Vzz comes out as −4.16 (asymmetry 0.00) at Tb. That isn't given as a value, since the 4f electrons are frozen as a round shell, which leaves out their own gradient.", "By Löwdin's projections, V's d orbitals hold 3.32 electrons, and dxy + dx²−y² − (dxz + dyz)/2 − dz² is −0.15, with z along the axis of Vzz. These counts move charge from anions to cations, so they compare only between sites with like neighbours, and to about 0.03 electron. A positive imbalance makes Vzz more positive, but uneven p orbitals, which aren't counted, often outweigh it."]}, "run_times": {"this_property": ["Our DFT code, r²SCAN single point with electric field gradients (14 atoms, 240 k-points): 10 s on 4 vCPUs (AMD EPYC).", "Our DFT code, r²SCAN single point (14 atoms, 240 k-points): 12 s on 4 vCPUs (AMD EPYC).", "Together these used 88 vCPU-seconds."]}}